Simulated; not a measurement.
{"formula": "La8In3", "space_group": "C2/m", "property": "magnetic ground state among collinear orders", "method": {"name": "r²SCAN", "program": "dft", "known_error": "On metals with no moment on V to Ni or in an f shell in our tests, it told rightly whether a magnet has a net moment or is an antiferromagnet in 4 of 7, gave moments to 7 of 18 that have no magnetic order, and made weak magnets' moments several times too large. Its competing phases and elements may have used any of our builds. Put on one zero, their energies agreed within 0.13 meV per atom in nine of ten, but about one magnetic run in fifty ended in another state."}, "notes": ["The moments are spins alone, and a site's is that within a sphere whose radius is about 0.4 of its atom's shortest bond.", "A label such as La1 counts that element's sites, in the structure's order."], "caution": "Some of these results are doubtful; see the notes after them.", "values": {"magnetic_order": "antiferromagnetic", "kind_of_order_is_decided_in_this_method": true, "net_moment_μB_per_formula_unit": 0.0, "site_moments_μB": {"La1": [0.19, -0.19], "La2": [0.04, -0.04], "La3": [0.07, -0.07], "La4": [0.07, -0.07]}, "list_of_orders": [{"order": "the ground state's order (spins opposed in all of the La1–La1 pairs at 6.34 Å and all at 7.53 Å)", "energy_meV_per_magnetic_atom": -9.5}, {"order": "spins opposed in all of the La3–La3 pairs at 3.34 Å, none of the La1–La1 pairs at 6.34 Å and all at 7.53 Å", "energy_meV_per_magnetic_atom": -5.9}, {"order": "spins opposed in all of the La1–La1 pairs at 6.34 Å and none at 7.53 Å", "energy_meV_per_magnetic_atom": -3.5}, {"order": "parallel spins", "energy_meV_per_magnetic_atom": 0}]}, "structure": {"cell": {"a": 11.587, "b": 4.82, "c": 13.151, "beta": 102.82}, "sites": [["La", "4i", 0.1925, 0, 0.2712], ["La", "4i", 0.2808, 0, 0.9184], ["La", "4i", 0.3747, 0, 0.5427], ["La", "4i", 0.4518, 0, 0.1844], ["In", "2a", 0, 0, 0], ["In", "4i", 0.0979, 0, 0.6423]], "relaxed_in": "r²SCAN", "starting_structure": "a calculated one from the Alexandria database"}, "ground_state": {"method": "r²SCAN", "program": "dft", "energy_above_hull_meV_per_atom": 33}, "notes_on_the_results": {"notes": ["By their coarse meshes of k-points, the list's energies can be several meV off.", "Spins are parallel out to 6.27 Å, and opposed in all of the La1–La1 pairs at 6.34 Å and in all at 7.53 Å. The spins form alternating (001) layers, 5.9 to 7.0 Å apart. DFT often gives a metal weak moments that the real one lacks, so this one's may not be real.", "This is the lowest state found from 27 collinear starts. The list's distances and energies, per magnetic atom, are from rougher runs with fewer k-points, on the structure relaxed from parallel spins. With the full k-points, and relaxed only where that promised a gain, this state lies 4.9 meV per magnetic atom below parallel spins. Relaxing this order promised next to no gain, so its structure is the one to which the parallel start relaxed. The list leaves out further states, from −0.2 up. The atoms that count as magnetic here are 1/4 of the La."]}}